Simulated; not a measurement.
{"formula": "La6Pd2Sn", "space_group": "Immm", "property": "Bader charges", "method": {"name": "r²SCAN, with Bader's analysis of the density", "program": "our DFT code", "known_error": "In our tests on over 100 crystals, our DFT code's and VASP's mean charges of an element differed by 0.01 e in the median, and by about 0.3 e at most, in perchlorates, where our DFT code's match a calculation with all the electrons."}, "notes": ["Sites are numbered by element in the order of the structure's list, and are given only where an element's atoms differ by 0.05 e or more.", "A Bader charge is not an oxidation state: in a salt it's usually smaller, and in an alloy it also counts how the atoms share the space.", "Our own script averages the atoms' charges, and gives any maximum of the density on a bond between two like atoms of a non-metal or metalloid to those atoms.", "Electrons between the atoms, as in an electride, count as an atom's unless the density has a maximum there.", "The values leave out spin–orbit coupling."], "values": {"mean_charges_e": {"La": 0.88, "Pd": -1.67, "Sn": -1.96}, "charges_of_unlike_sites_e": {"La1": 0.67, "La2": 0.99, "La3": 0.99, "Pd1": -1.62, "Pd2": -1.72, "Sn1": -2.03, "Sn2": -1.89}, "mean_basin_volumes_Å3": {"La": 30.0, "Pd": 29.2, "Sn": 45.3}}, "structure": {"cell": {"a": 9.597, "b": 10.763, "c": 10.977}, "sites": [["La", "8l", 0, 0.2998, 0.2247], ["La", "8m", 0.1985, 0, 0.1749], ["La", "8n", 0.2906, 0.3183, 0], ["Pd", "4g", 0, 0.1406, 0], ["Pd", "4i", 0, 0, 0.3707], ["Sn", "2b", 0, 0.5, 0.5], ["Sn", "2d", 0.5, 0, 0.5]], "relaxed_in": "r²SCAN", "starting_structure": "a calculated one from the Alexandria database"}, "ground_state": {"method": "r²SCAN", "program": "our DFT code", "energy_above_hull_meV_per_atom": 63, "magnetic_order": "none"}, "run_times": {"this_property": ["Our DFT code, r²SCAN single point with Bader charges (18 atoms, 192 k-points): 44 s on 16 vCPUs (Intel Xeon)."]}}